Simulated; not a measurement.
{"formula": "Si3N4", "space_group": "P6_3/m", "property": "a dopant's or impurity's charge states, levels and formation energy", "of": {"defect": "Y on Si's site"}, "series": ["Guests on Si's site in Si3N4 (P6_3/m)", "Y on Si's site in different crystals"], "results": {"r²SCAN": {"method": {"name": "r²SCAN supercell at one k-point, searched from several starting structures in PBEsol, with more supplied afterwards, corrected for its size, and set against HSE06's band edges, with the energies of the states that are stable or nearly so from a larger supercell of 168 atoms", "program": "VASP 6.6.1 for the supercells and the alignment of the band edges, and our DFT code for the host's permittivities, gap in HSE06 and competing phases, with our own scripts for the search, the relaxations and the size correction", "known_error": "As it's run here, 23 levels of single acceptors were 0.20 eV from measured ones on average, or 48% of their mean depth, and mostly too deep. It gave no value for 1 more, which may be the harder ones. The tests of the method as it's run here weren't blind: the calculation, and our rules for which values count, were refined after results on those cases had been seen, though nothing was fitted to them. With earlier builds and no larger supercell, a blind test missed our pass mark on 15 acceptors, whose depths were 0.20 eV from measured ones on average (75% of the mean depth), and mostly too large. Formation energies were checked only for 8 interstitial 3d metals in Si, and were 0.43 eV (16%) from measured ones on average, and mostly too low.", "formation_energies": "They are VASP's, all lowered by 0.04 eV, which is our DFT code's difference from it on single points at a charge of −1, each with its own elements. That is because VASP's PAW files here are lighter."}, "values": {"host_band_gap_in_HSE06_eV": 5.77, "stable_charges": [0, -1, -3], "further_charges_may_be_stable": true, "transition_levels": [{"charges": "0/-1", "above_valence_band_eV": 0.98, "below_conduction_band_eV": 4.79}, {"charges": "-1/-3", "above_valence_band_eV": 5.45, "below_conduction_band_eV": 0.31}], "formation_energy_with_fermi_level_at_valence_band_top_eV": {"0": 5.15, "-1": 6.13, "-2": 12.01, "-3": 17.04}, "formation_energy_with_fermi_level_in_mid_gap_eV": 3.25, "growth_for_these_energies": {"favours_the_defect": "most", "chemical_potentials_from_elements_at_0_K_eV": {"Y": -3.21, "Si": -1.6}, "in_equilibrium_with": ["N₂ gas at 1000 K and 1 bar", "solid Y₃Si₆N₁₁ from the Materials Project"]}, "unpaired_electrons": {"0": 1, "-1": 0, "-3": 0}, "capture_of_a_carrier": {"charge_before": 0, "captures": "electron", "zero_phonon_line_eV": 4.79, "relaxation_energy_eV": 1.78, "mean_phonon_energy_meV": null, "huang_rhys_factor": null, "classical_barrier_to_nonradiative_capture_eV": null, "emission_peak_if_radiative_eV": 3.01, "emission_width_at_300_K_eV": null}}, "bader_charges": {"method": "Bader's partition of r²SCAN's density in our DFT code, on VASP's structures and spins, in units of e. They are usually much smaller than formal charges.", "by_the_cell's_charge": {"+2": {"guest": 2.1, "atom_that_it_replaces": 3.22, "nearest_neighbours": [{"element": "N", "count": 4, "mean_charge": -2.17, "in_the_perfect_crystal": -2.41}]}, "+1": {"guest": 2.08, "atom_that_it_replaces": 3.22, "nearest_neighbours": [{"element": "N", "count": 4, "mean_charge": -2.29, "in_the_perfect_crystal": -2.41}]}, "0": {"guest": 2.07, "atom_that_it_replaces": 3.22, "nearest_neighbours": [{"element": "N", "count": 4, "mean_charge": -2.3, "in_the_perfect_crystal": -2.41}]}, "−1": {"guest": 2.02, "atom_that_it_replaces": 3.22, "nearest_neighbours": [{"element": "N", "count": 4, "mean_charge": -2.31, "in_the_perfect_crystal": -2.41}]}, "−3": {"guest": 2.06, "atom_that_it_replaces": 3.22, "nearest_neighbours": [{"element": "N", "count": 5, "mean_charge": -2.32, "in_the_perfect_crystal": -2.41}]}}}, "second_code": {"method": "Our DFT code repeated the stable states in r²SCAN as single points on VASP's structures and spins, with its own PAW files and its own energies of the elements. It then searched each for a lower electronic state, with the spin free and the atoms held. The structures, the band edges, any change in a larger supercell and any hydrogen-like estimate are taken from the first calculation, so those aren't checked.", "levels_above_valence_band": {"(0/−1)": {"VASP_eV": 0.98, "dft_eV": 0.94, "difference_as_percent_of_the_gap": -0.7}, "(−1/−3)": {"VASP_eV": 5.45, "dft_eV": 5.42, "difference_as_percent_of_the_gap": -0.5}}, "formation_energy_from_the_elements_in_mid_gap": {"VASP_eV": 1.69, "dft_eV": 1.64, "difference_as_percent": -2.7}, "search_by_charge": {"+2": "It found no state more than 0.05 eV lower.", "+1": "It found no state more than 0.05 eV lower.", "0": "It found no state more than 0.05 eV lower.", "−1": "It found no state more than 0.05 eV lower.", "−3": "It found no state more than 0.05 eV lower."}}, "g0w0": {"method": "Our DFT code ran G₀W₀ from r²SCAN, without spin–orbit coupling, on the host's own cell, with a k-mesh of 5×2×2, and on the defect's closed shells, with the supercell's 84 sites and one k-point. A closed shell's quasiparticle gives the level with the atoms held, and our own code corrects that for the cell's size, taking its charge as a point. VASP's energy of the relaxation that follows is added where an electron leaves, and subtracted where one arrives. A level that takes several electrons at once is the mean of its steps. These levels weren't converged in the cell's size or checked against measurements, and a d or f level can depend strongly on the functional from which G₀W₀ starts.", "host's_gap_eV": 6.63, "levels": {"(0/−1)": {"r²SCAN's_level_as_percent_of_HSE06's_gap": 17, "G₀W₀'s_level_above_its_valence_band_eV": 0.84, "as_percent_of_its_gap": 13, "steps": [{"from_charge": -1, "to_charge": 0, "G₀W₀'s_level_with_the_atoms_held_eV": 0.44, "r²SCAN's_relaxation_energy_eV": 0.54, "change_in_a_larger_supercell_eV": -0.13}]}}}}, "HSE06": {"method": {"name": "HSE06 supercell at one k-point, with the atoms relaxed from where r²SCAN left them after a search in PBEsol, and from the structures that were supplied afterwards, and corrected for its size, with r²SCAN's changes of energy in a larger supercell of 168 atoms", "program": "Our DFT code, after the semilocal runs in VASP 6.6.1, with our own scripts for the search, the relaxations and the size correction", "known_error": "As it's run here, 22 levels of single acceptors were 0.12 eV from measured ones on average, or 29% of their mean depth. It gave no value for 2 more, which may be the harder ones. The tests of the method as it's run here weren't blind: the calculation, and our rules for which values count, were refined after results on those cases had been seen, though nothing was fitted to them."}, "values": {"host_band_gap_eV": 5.77, "stable_charges": null, "transition_levels": [{"charges": "+1/0", "above_valence_band_eV": null, "below_conduction_band_eV": null}, {"charges": "0/-1", "above_valence_band_eV": 0.63, "below_conduction_band_eV": 5.14}, {"charges": "-1/-3", "above_valence_band_eV": 5.36, "below_conduction_band_eV": 0.41}], "capture_of_a_carrier": {"charge_before": 0, "captures": "electron", "zero_phonon_line_eV": 5.14, "relaxation_energy_eV": 2.03, "mean_phonon_energy_meV": null, "huang_rhys_factor": null, "classical_barrier_to_nonradiative_capture_eV": null, "emission_peak_if_radiative_eV": 3.11, "emission_width_at_300_K_eV": null}}}, "DD-RSH-CAM": {"method": {"name": "DD-RSH-CAM supercell at one k-point, with the atoms relaxed from where r²SCAN left them after a search in PBEsol, and from the structures that were supplied afterwards, and corrected for its size, with r²SCAN's changes of energy in a larger supercell of 168 atoms", "program": "Our DFT code, after the semilocal runs in VASP 6.6.1, with our own scripts for the search, the relaxations and the size correction", "known_error": "As it's run here, 20 levels of single acceptors were 0.53 eV from measured ones on average, or 122% of their mean depth, and mostly too deep. We count that as a miss. It gave no value for 4 more, which may be the harder ones. The tests of the method as it's run here weren't blind: the calculation, and our rules for which values count, were refined after results on those cases had been seen, though nothing was fitted to them."}, "values": {"host_band_gap_eV": 6.87, "stable_charges": null, "transition_levels": [{"charges": "+1/0", "above_valence_band_eV": null, "below_conduction_band_eV": null}, {"charges": "0/-1", "above_valence_band_eV": 1.17, "below_conduction_band_eV": 5.7}, {"charges": "-1/-3", "above_valence_band_eV": 6.07, "below_conduction_band_eV": 0.81}], "capture_of_a_carrier": {"charge_before": 0, "captures": "electron", "zero_phonon_line_eV": 5.7, "relaxation_energy_eV": 2.35, "mean_phonon_energy_meV": null, "huang_rhys_factor": null, "classical_barrier_to_nonradiative_capture_eV": null, "emission_peak_if_radiative_eV": 3.35, "emission_width_at_300_K_eV": null}}}}, "agreement": "This defect has no settled list of stable charges in HSE06 or DD-RSH-CAM, so the functionals aren't compared on those, or on whether it has donor or acceptor levels. Of the levels that can be compared, (0/−1) differs most: r²SCAN, HSE06 and DD-RSH-CAM put it 17%, 11% and 17% of the way up their gaps, and differ by 6% of the gap. Levels that aren't settled in HSE06 and DD-RSH-CAM are left out of this comparison, and may differ more. These results aren't independent: they share the structures that were supplied, the hybrids otherwise start from r²SCAN's structures and spins, or from each other's, and try no other charge, and r²SCAN takes HSE06's band edges.", "formation_energy_from_the_elements_in_mid_gap": {"about": "The guest comes from its element at 0 K, and any atom that it replaces returns to its own, so no compound limits their chemical potentials. The Fermi level is in the middle of HSE06's gap, and each method has its own lowest charge there. The elements have r²SCAN's structures and magnetic orders in each method, but for weak moments and moves worth under 0.05 eV, and any change that r²SCAN found in a larger supercell is added in each. Unless it's noted otherwise, the r²SCAN and rev-vdW-DF2 values are VASP's, shifted by our DFT code's difference from it on single points in r²SCAN. The HSE06 value comes from the same code and supercells as its levels, with no dispersion forces. The rev-vdW-DF2 value comes from single points in VASP on r²SCAN's structures and spins, at each charge within 0.5 eV of the lowest in r²SCAN. HSE06's and rev-vdW-DF2's formation energies haven't been checked against measurements. HSE06's value rests on elemental Y, and a hybrid is poorly suited to a metal with partly filled d bands.", "r²SCAN": {"program": "VASP, shifted towards our DFT code", "charge": -1, "energy_eV": 1.64}, "HSE06": {"program": "our DFT code", "charge": -1, "energy_eV": 1.55, "by_charge_with_fermi_level_at_valence_band_top_eV": {"0": 3.81, "−1": 4.43, "−3": 15.16}}, "rev-vdW-DF2": {"program": "VASP, shifted towards our DFT code", "charge": -1, "energy_eV": 1.72}, "agreement": {"on_the_sign": "they agree", "spread_eV": 0.17, "spread_as_percent_of_the_mean_size": 10}}, "explaining_quantities": {"about": "These are for the first supercell, and the charges that came out stable, except those whose energy is only an estimate. Each functional relaxes from the last one's structure, and stops once it's predicted to gain under 8 meV more (16 in r²SCAN, after its first step), so distances may be a few hundredths of an Å off its own minimum, or still the last one's. One k-point can split bonds that should be equal, by as much as 6% for a soft centre in a narrow gap, and so a splitting of that size doesn't show a real distortion. A guest's move off its site may be false too. Orbitals are Kohn–Sham ones at the supercell's one k-point, which misses the band edges, and count from that functional's own valence-band top with no correction for the cell's charge, so they aren't transition levels. The nearest atoms needn't all be bonded.", "host_band_edges_on_r²SCAN's_structure_with_the_mean_potentials_aligned": {"r²SCAN": {"valence_band_top_eV": 0.0, "conduction_band_bottom_eV": 4.98}, "HSE06": {"valence_band_top_eV": -0.69, "conduction_band_bottom_eV": 5.08}}, "host_static_permittivity_in_r²SCAN_principal_values": [7.8, 7.8, 7.8], "r²SCAN": {"moments_and_shares": "within VASP's atomic spheres", "nearest_atoms_of_the_replaced_atom_Å": {"N": [1.73, 1.73, 1.74, 1.74]}, "by_charge": {"+2": {"is_settled": false, "nearest_atoms_Å": {"N": [2.21, 2.31, 2.33, 2.43, 2.73]}, "guest_off_its_site_Å": 2.23, "largest_move_of_a_host_atom_Å": 0.33, "the_cell's_moment_μB": 3, "moment_on_the_guest_μB": -0.02, "highest_filled_orbital": {"eV": -0.27, "percent_on_the_guest": 3}, "lowest_empty_orbital": {"eV": 0.1, "percent_on_the_guest": 1}}, "+1": {"is_settled": false, "nearest_atoms_Å": {"N": [2.2, 2.26, 2.27, 2.43]}, "guest_off_its_site_Å": 2.12, "largest_move_of_a_host_atom_Å": 0.3, "the_cell's_moment_μB": 2, "moment_on_the_guest_μB": 0.0, "highest_filled_orbital": {"eV": -0.05, "percent_on_the_guest": 2}, "lowest_empty_orbital": {"eV": 0.53, "percent_on_the_guest": 0}}, "0": {"nearest_atoms_Å": {"N": [2.18, 2.25, 2.25, 2.43]}, "guest_off_its_site_Å": 2.12, "largest_move_of_a_host_atom_Å": 0.33, "the_cell's_moment_μB": 1, "moment_on_the_guest_μB": 0.0, "highest_filled_orbital": {"eV": 0.1, "percent_on_the_guest": 1}, "lowest_empty_orbital": {"eV": 1.44, "percent_on_the_guest": 0}}, "-1": {"nearest_atoms_Å": {"N": [2.1, 2.11, 2.12, 2.13]}, "guest_off_its_site_Å": 0.19, "largest_move_of_a_host_atom_Å": 0.46, "the_cell's_moment_μB": 0, "highest_filled_orbital": {"eV": -0.01, "percent_on_the_guest": 4}, "lowest_empty_orbital": {"eV": 5.06, "percent_on_the_guest": 42}}, "-3": {"nearest_atoms_Å": {"N": [2.1, 2.13, 2.13, 2.26, 2.49]}, "guest_off_its_site_Å": 0.49, "largest_move_of_a_host_atom_Å": 0.86, "the_cell's_moment_μB": 0, "highest_filled_orbital": {"eV": 2.12, "percent_on_the_guest": 2}, "lowest_empty_orbital": {"eV": 5.11, "percent_on_the_guest": 46}}}}, "HSE06": {"moments_and_shares": "Hirshfeld's and Voronoi's, in our DFT code", "nearest_atoms_of_the_replaced_atom_Å": {"N": [1.73, 1.73, 1.74, 1.74]}, "by_charge": {"+1": {"is_settled": false, "nearest_atoms_Å": {"N": [2.19, 2.24, 2.25, 2.41]}, "guest_off_its_site_Å": 2.11, "largest_move_of_a_host_atom_Å": 0.31, "the_cell's_moment_μB": 2, "moment_on_the_guest_μB": 0.0, "highest_filled_orbital": {"eV": -0.04, "percent_on_the_guest": 1}, "lowest_empty_orbital": {"eV": 1.5, "percent_on_the_guest": 0}}, "0": {"is_settled": false, "nearest_atoms_Å": {"N": [2.17, 2.24, 2.24, 2.42]}, "guest_off_its_site_Å": 2.1, "largest_move_of_a_host_atom_Å": 0.34, "the_cell's_moment_μB": 1, "moment_on_the_guest_μB": 0.0, "highest_filled_orbital": {"eV": 0.03, "percent_on_the_guest": 0}, "lowest_empty_orbital": {"eV": 2.46, "percent_on_the_guest": 0}}, "-1": {"is_settled": false, "nearest_atoms_Å": {"N": [2.09, 2.1, 2.1, 2.12]}, "guest_off_its_site_Å": 0.19, "largest_move_of_a_host_atom_Å": 0.44, "the_cell's_moment_μB": 0, "highest_filled_orbital": {"eV": -0.04, "percent_on_the_guest": 1}, "lowest_empty_orbital": {"eV": 5.9, "percent_on_the_guest": 13}}, "-3": {"is_settled": false, "nearest_atoms_Å": {"N": [2.1, 2.13, 2.13, 2.26, 2.48]}, "guest_off_its_site_Å": 0.49, "largest_move_of_a_host_atom_Å": 0.87, "the_cell's_moment_μB": 0, "highest_filled_orbital": {"eV": 2.29, "percent_on_the_guest": 0}, "lowest_empty_orbital": {"eV": 5.94, "percent_on_the_guest": 16}}}}, "DD-RSH-CAM": {"moments_and_shares": "Hirshfeld's and Voronoi's, in our DFT code", "nearest_atoms_of_the_replaced_atom_Å": {"N": [1.73, 1.74, 1.74, 1.74]}, "by_charge": {"+2": {"is_settled": false, "nearest_atoms_Å": {"N": [2.2, 2.26, 2.41, 2.42, 2.72]}, "guest_off_its_site_Å": 2.23, "largest_move_of_a_host_atom_Å": 0.38, "the_cell's_moment_μB": 3, "moment_on_the_guest_μB": 0.01, "highest_filled_orbital": {"eV": -0.27, "percent_on_the_guest": 1}, "lowest_empty_orbital": {"eV": 2.69, "percent_on_the_guest": 1}}, "+1": {"is_settled": false, "nearest_atoms_Å": {"N": [2.19, 2.25, 2.25, 2.41]}, "guest_off_its_site_Å": 2.09, "largest_move_of_a_host_atom_Å": 0.31, "the_cell's_moment_μB": 2, "moment_on_the_guest_μB": 0.0, "highest_filled_orbital": {"eV": -0.08, "percent_on_the_guest": 1}, "lowest_empty_orbital": {"eV": 2.94, "percent_on_the_guest": 0}}, "0": {"is_settled": false, "nearest_atoms_Å": {"N": [2.16, 2.23, 2.24, 2.41]}, "guest_off_its_site_Å": 2.08, "largest_move_of_a_host_atom_Å": 0.35, "the_cell's_moment_μB": 1, "moment_on_the_guest_μB": 0.0, "highest_filled_orbital": {"eV": 0.0, "percent_on_the_guest": 1}, "lowest_empty_orbital": {"eV": 3.95, "percent_on_the_guest": 0}}, "-1": {"is_settled": false, "nearest_atoms_Å": {"N": [2.1, 2.1, 2.1, 2.12]}, "guest_off_its_site_Å": 0.18, "largest_move_of_a_host_atom_Å": 0.44, "the_cell's_moment_μB": 0, "highest_filled_orbital": {"eV": -0.05, "percent_on_the_guest": 1}, "lowest_empty_orbital": {"eV": 7.01, "percent_on_the_guest": 12}}, "-3": {"is_settled": false, "nearest_atoms_Å": {"N": [2.1, 2.13, 2.13, 2.27, 2.51]}, "guest_off_its_site_Å": 0.49, "largest_move_of_a_host_atom_Å": 0.88, "the_cell's_moment_μB": 0, "highest_filled_orbital": {"eV": 2.46, "percent_on_the_guest": 0}, "lowest_empty_orbital": {"eV": 7.05, "percent_on_the_guest": 16}}}}}, "structure": {"host": {"relaxed_in": "r²SCAN", "relaxed_by": "our DFT code", "cell": {"a": 7.606, "c": 2.906}, "sites": [["Si", "6h", 0.1754, 0.406, 0.25], ["N", "2c", "1/3", "2/3", 0.25], ["N", "6h", 0.3303, 0.2991, 0.25]], "starting_structure": "a measured one from the Crystallography Open Database"}, "defect_in_r²SCAN": {"supercell_vectors_Å": [[3.803, -6.587, 5.812], [-7.606, 0.0, 5.812], [-3.803, -6.587, -5.812]], "the_16_nearest_atoms_from_the_guest_by_charge_Å": {"+2, not settled": [["N", 1.56, 1.56, 0.03], ["N", -0.99, 1.44, -1.52], ["N", -0.98, 1.42, 1.58], ["N", -2.42, -0.28, 0.02], ["N", 1.02, -2.53, 0.02], ["N", 2.38, -0.63, -1.41], ["N", 2.37, -0.64, 1.48], ["Si", 2.34, 1.15, -1.41], ["Si", -2.51, 0.68, -1.48], ["Si", 2.34, 1.14, 1.46], ["Si", 2.53, -1.61, 0.03], ["Si", -2.51, 0.69, 1.51], ["Si", -2.25, -2.03, 0.01], ["N", -1.32, -2.35, -1.43], ["N", -1.31, -2.34, 1.46], ["Si", 0.26, -3.13, -1.44]], "+1, not settled": [["N", 1.63, 1.48, 0.02], ["N", -0.95, 1.33, 1.57], ["N", -0.98, 1.36, -1.53], ["N", -2.4, -0.37, 0.01], ["N", 1.04, -2.64, 0.02], ["N", 2.4, -0.74, -1.41], ["N", 2.41, -0.75, 1.48], ["Si", -2.46, 0.59, -1.5], ["Si", -2.44, 0.59, 1.53], ["Si", 2.37, 1.05, -1.42], ["Si", 2.38, 1.04, 1.46], ["Si", 2.54, -1.71, 0.03], ["Si", -2.23, -2.12, 0.01], ["N", -1.3, -2.46, -1.43], ["N", -1.3, -2.46, 1.46], ["Si", -0.16, 2.04, -2.81]], "0": [["N", 1.65, 1.42, 0.03], ["N", -0.94, 1.3, 1.58], ["N", -0.97, 1.33, -1.54], ["N", -2.4, -0.38, 0.01], ["N", 1.05, -2.64, 0.02], ["N", 2.41, -0.76, -1.42], ["Si", -2.45, 0.58, -1.5], ["Si", -2.44, 0.58, 1.53], ["N", 2.42, -0.77, 1.49], ["Si", 2.38, 1.03, -1.42], ["Si", 2.39, 1.02, 1.47], ["Si", -2.22, -2.12, 0.01], ["Si", 2.55, -1.72, 0.03], ["N", -1.3, -2.46, -1.43], ["N", -1.3, -2.46, 1.46], ["Si", -0.15, 2.05, -2.81]], "-1": [["N", -0.85, -0.59, 1.83], ["N", -0.85, -0.57, -1.84], ["N", 0.44, 2.07, 0.01], ["N", 1.98, -0.79, -0.01], ["N", -2.32, 1.67, 0.0], ["Si", 0.16, -0.02, -3.01], ["Si", 0.15, -0.05, 3.01], ["Si", -1.0, 2.86, 0.0], ["Si", -2.14, -1.58, 1.54], ["Si", -2.13, -1.58, -1.56], ["N", -2.0, -2.44, -0.01], ["Si", 2.04, 2.49, -0.01], ["Si", 2.66, -1.17, 1.46], ["Si", 2.66, -1.18, -1.47], ["N", 0.36, 1.67, 2.91], ["N", 0.4, 1.7, -2.89]], "-3": [["N", 0.7, 1.98, 0.02], ["N", -0.61, -1.06, 1.75], ["N", -0.64, -0.99, -1.78], ["N", 1.98, -1.11, 0.01], ["N", -2.21, 1.14, -0.01], ["Si", 0.31, -0.38, -2.98], ["Si", 0.32, -0.47, 2.98], ["N", 0.47, 1.27, 2.85], ["Si", -1.96, -1.97, 1.51], ["Si", -0.47, 3.14, 0.0], ["Si", -1.97, -1.96, -1.56], ["N", 0.52, 1.34, -2.85], ["Si", 2.31, 2.22, -0.02], ["N", -1.9, -2.84, -0.03], ["Si", 2.71, -1.54, -1.43], ["Si", 2.72, -1.53, 1.46]]}}}, "notes": {"on all the methods": ["Charges from +3 to −3 were calculated, in a supercell of 84 atoms whose images lie 9.6 Å apart. There, at one mean-value k-point, away from Γ, VASP relaxed 115 defect structures with PBEsol, and then, with r²SCAN, the best at each charge that the defect held. A relaxation stops, often at its first step in the second functional, once it is predicted to gain under 4 meV more in the first or 8 meV in the second (16 after its first step), and that gain is counted. One that runs out of steps may have up to 50 meV left. The size correction (after Kumagai and Oba) uses a static permittivity of 7.7 to 7.8 by axis. Of the structures in PBEsol, 64 began from random distortions, at charges of +2, +1, 0, −1, −2 and −3. Where PBEsol left other forms near the best there, the lowest few were relaxed in r²SCAN too. Last, five in PBEsol began from the best structure of a nearby charge. That stage, with its finds carried to nearby charges, lowered the first supercell's own state by 0.32 eV at −3. After all that, one more structure was supplied, since other runs of ours suggested a lower state or a further stable charge. At −3 there was one from a separate search of ours for the same defect, in r²SCAN and HSE06, whose moves of the atoms were copied from a wider supercell. That one was relaxed in r²SCAN in the first supercell and, if it was sound there, in the larger one, which decides. That lowered r²SCAN's own state by 0.69 eV at −3. No such find was supplied at other charges, whose changes in the larger supercell stay as they were.", "This Y has its usual valence at a charge of −1, so at −3 the last electrons may be trapped on the host's atoms beside it.", "Only the nearest neighbours are listed, so longer bonds may be left out.", "Every value leaves out spin–orbit coupling, which in r²SCAN hardly changes the host's gap.", "The host was relaxed with its symmetry kept. On a coarser k-mesh that both codes took, VASP's gap with the supercell's PAW files differs from our DFT code's in HSE06 by −0.003 eV (−0.1%), and in DD-RSH-CAM by +0.005 eV (+0.1%).", "DD-RSH-CAM's share of exact exchange comes from the electronic permittivity in r²SCAN, and wasn't made self-consistent. Fitted to the screening in the random-phase approximation on r²SCAN's bands, its inverse range is 1.46 Å⁻¹.", "The search can still miss a lower structure. In 91 settled defects of a random sample, twelve further random starting structures at each charge that they held lowered the least energy at some Fermi level by over 0.1 eV in 11, in r²SCAN's first supercell. The median of those falls was 0.4 eV (17% of the gap), and the largest 1.9 eV. Counting unstable charges too, 27 of 424 states fell by over 0.1 eV. This record's values include no such further random structures.", "At a charge of −3, the stage with random starts replaced the search's earlier state, for a gain of under 0.5 eV. That earlier state didn't go on to any larger supercell or hybrid, where it could be the lower. ", "To scale any error here, 0.1 eV is 1.7% of this crystal's gap in HSE06. The tests and other runs of ours that the methods' notes cite mostly used earlier builds of the programs."], "on r²SCAN": ["Aligned by the mean electrostatic potential, HSE06's valence-band top lies 0.69 eV below r²SCAN's, and its conduction-band bottom 0.10 eV above r²SCAN's, whose gap is 4.98 eV with the supercell's settings. Unless it is said below, a deep level stays put while those edges move, so its depth changes by that edge's shift.", "With r²SCAN, VASP also relaxed the states that are stable or nearly so in a larger supercell, of 168 atoms whose images lie 13.2 Å apart, and corrected them likewise. That changed their energies by +0.10 eV at +1, +0.05 eV at 0, −0.08 eV at −1, −0.08 eV at −2 and −0.13 eV at −3. One more state was run in that cell, but at a charge of +2, a carrier that was held in the first cell didn't stay localised there by our test, which can be too strict, so its energy is less sure. The results include those changes, while the structures and the relaxation that follows a capture are the first cell's. Any other charge takes the change of the nearest one that was repeated. Counting from the valence-band top, the first cell alone gave (+2/+1) at 0.12 eV; (+1/0) at 0.63 eV; (0/−1) at 1.11 eV; (−1/−3) at 5.48 eV. Not all of that is settled. A still larger cell might move (0/−1) by up to as much again, either way.", "The level (−1/−3) takes more than one electron at once (negative U), and there the charge −2 lies 0.42 eV higher. It isn't clear whether one of its orbitals shifts with a band edge from r²SCAN to HSE06, which leaves its level (+2/+1) unsettled.", "At a charge of −1, it has 4 N at 2.10 to 2.13 Å, where Si had 4 N at 1.73 Å. At a charge of 0, with one unpaired electron and 71% of the atoms' spin on one N, it has 4 N at 2.18 to 2.43 Å, where Si had 4 N at 1.73 Å (of which 1 N is now 3.92 Å away), and lies 2.1 Å off the site. At a charge of +1, with two unpaired electrons and 63% of the atoms' spin on one N, it has 4 N at 2.20 to 2.43 Å, where Si had 4 N at 1.73 Å (of which 1 N is now 4.07 Å away), and lies 2.1 Å off the site. At a charge of −3, it has 5 N at 2.10 to 2.49 Å, where Si had 4 N at 1.73 Å, and lies 0.5 Å off the site, and one Si atom has moved 0.9 Å away from the defect's site. At a charge of +2, with three unpaired electrons and 42% of the atoms' spin on one N, it has 4 N at 2.21 to 2.43 Å, where Si had 4 N at 1.73 Å (of which 1 N is now 4.18 Å away), and lies 2.2 Å off the site.", "At a charge of 0 the defect can capture an electron from the conduction-band bottom, which frees 4.79 eV. The atoms then rearrange, by 19.9 amu^½ Å in mass-weighted distance, and give 1.78 eV to phonons, so the emission peaks at 3.01 eV. Of that relaxation, 0.33 eV is the correction for the cell's size, mostly for the ions' polarisation beyond it. The motion and its forces are only those within the cell. An atom moves by 1.5 Å or more, even to the nearest copy of the final structure. Any error in HSE06's gap passes into these energies. So this capture's relaxation probably includes a step from one well to another, which one pair of parabolas doesn't describe, and no phonon energy, Huang–Rhys factor, barrier or width is given. The electron is taken from its band's edge, though by this method it first traps itself in this crystal, by perhaps 0.28 eV, which would lower the zero-phonon line by as much. In our tests of an earlier version of this method in GaN, emission peaks were 0.15 to 0.9 eV too low, or 4 to 26% of its gap.", "The study stops at a charge of −3, though the defect may have room for more electrons. So a level may be missing, and the formation energy too high where the Fermi level is high.", "At a charge of +2 the last hole lies on the host, is repelled by the defect, and is bound by less than the valence-band top moves from r²SCAN to HSE06, so that charge isn't counted. At a charge of +1, but for the move of the valence-band top to HSE06's, holes are bound hardly more deeply than in the perfect crystal, if at all, and may lie on the host. So that charge isn't counted. Whether a charge more positive than 0 is stable isn't known, since that turns on an energy that this method can't give.", "These numbers aren't settled, and are only for information. With the Fermi level at the valence-band top, the formation energy came out at 6.12 eV at a charge of +3, 4.45 eV at +2 and 4.57 eV at +1. Counted from the valence-band top, the runs put the level (+2/+1) at 0.12 eV and the level (+1/0) at 0.58 eV.", "N₂ is taken as no richer than at 1000 K and 1 bar, and all else is at 0 K. With the Fermi level less than 0.09 eV below the conduction-band bottom its energy is below zero, so it would form until it had pushed the Fermi level back.", "The supercell's shape and volume were held, and the strain around this Y reaches its images, so the formation energies may be too high or too low.", "The size correction reaches 1.9 eV in the first supercell, so the energy at a charge of −3 is less sure. By this method, the last electron at a charge of −3 is bound hardly more deeply, if at all, than one that traps itself in the perfect crystal, which gains perhaps 0.28 eV with its self-interaction avoided. So it may belong or pass to the host, and that charge may not be stable. Where Y has a partly filled d shell, its levels are less sure, since r²SCAN misplaces such a shell. HSE06 often makes so wide a gap too narrow, by a few tenths of an eV or, in the widest, by over 2 eV, so levels may lie further from one edge or both than is given, and one just inside the true gap may be missed. The edges' error also passes into the formation energies of charged states, and of those with a shallow or localised carrier.", "The chemical potentials rest on energies at 0 K in r²SCAN, by our DFT code, of the elements, the host and any competing phases, each relaxed within its symmetry and searched for lower magnetic states in small cells. Those phases were picked from lists of known and predicted crystals by earlier calculations and learned potentials' estimates, so one may have been missed. Unmeasured cells that seem to be only the host with a little of the guest weren't counted.", "The potentials depend on a compound of which our lists have no measured structure. If it isn't really so stable, the defect would usually cost less.", "At a charge of 0, +1 and +2 it has moved so far that it is really an interstitial beside a vacancy."], "on HSE06": ["Our DFT code then relaxed the perfect cell and eight of the defect's structures in HSE06, on the same lattice. The perfect cell's atoms hardly moved. The valence-band top and the gap of 5.77 eV are HSE06's by our DFT code for the crystal's own cell, whose atoms were relaxed likewise, but on a k-mesh and with its symmetry kept. That hardly changed the gap.", "The study in r²SCAN has these doubts. At a charge of +2 the last hole lies on the host, is repelled by the defect, and is bound by less than the valence-band top moves from r²SCAN to HSE06, so that charge isn't counted. At a charge of +1, but for the move of the valence-band top to HSE06's, holes are bound hardly more deeply than in the perfect crystal, if at all, and may lie on the host. So that charge isn't counted. Whether a charge more positive than 0 is stable isn't known, since that turns on an energy that this method can't give. The hybrid started only from what was supplied, and from that study's structures, so a level beside a charge of +1 isn't settled here either.", "At each structure's end our DFT code searched for a lower electronic state, with the net spin free. The atoms were held in that search, so it can miss a state that is lower only once they have moved. For the states that count it found none more than 0.03 eV lower.", "Last, this hybrid relaxed the defect straight from each supplied structure. At −3 that gave the state that counts, whose gain on relaxing is from there.", "With r²SCAN, VASP also relaxed the states that are stable or nearly so in a larger supercell, of 168 atoms whose images lie 13.2 Å apart, and corrected them likewise. That changed their energies by +0.10 eV at +1, +0.05 eV at 0, −0.08 eV at −1, −0.08 eV at −2 and −0.13 eV at −3. One more state was run in that cell, but at a charge of +2, a carrier that was held in the first cell didn't stay localised there by our test, which can be too strict, so its energy is less sure. HSE06 wasn't run in that cell, and its energies at those charges are given the same changes. A still larger cell might move a level by up to as much again, either way. Any other charge takes the change of the nearest one that was repeated.", "As the Fermi level rises through the gap, the defect's charge seems to go from +1 to 0, then −1, then −3. (+1/0) isn't settled, and came out 0.36 eV above the valence-band top and 5.41 eV below the conduction-band bottom. (0/−1) lies 0.63 eV above the valence-band top and 5.14 eV below the conduction-band bottom. (−1/−3) lies 5.36 eV above the valence-band top and 0.41 eV below the conduction-band bottom. It takes more than one electron at once (negative U), and there the charge −2 lies 0.50 eV higher.", "Counting from the valence-band top, the study from r²SCAN's energies, in the same gap, has (+2/+1) at 0.12 eV; (+1/0) at 0.58 eV; (0/−1) at 0.98 eV; (−1/−3) at 5.45 eV. Not all of that study's levels are settled.", "At a charge of −1, it has 4 N at 2.09 to 2.12 Å, where Si had 4 N at 1.73 Å. At a charge of 0, with one unpaired electron and 68% of the atoms' spin on one N, it has 4 N at 2.17 to 2.42 Å, where Si had 4 N at 1.73 Å (of which 1 N is now 3.90 Å away), and lies 2.1 Å off the site. At a charge of +1, with two unpaired electrons and 67% of the atoms' spin on one N, it has 4 N at 2.19 to 2.41 Å, where Si had 4 N at 1.73 Å (of which 1 N is now 4.08 Å away), and lies 2.1 Å off the site. At a charge of −3, it has 5 N at 2.10 to 2.48 Å, where Si had 4 N at 1.73 Å, and lies 0.5 Å off the site, and one Si atom has moved 0.9 Å away from the defect's site.", "The defect's own relaxation in HSE06 gained 0.05 eV at +3, 0.13 eV at +2, 0.02 eV at +1, 0.01 eV at 0, 0.01 eV at −1, 0.01 eV at −2 and 0.02 eV at −3.", "At a charge of 0 the defect can capture an electron from the conduction-band bottom, which frees 5.14 eV. The atoms then rearrange, by 19.8 amu^½ Å in mass-weighted distance, and give 2.03 eV to phonons, so the emission peaks at 3.11 eV. Of that relaxation, 0.34 eV is the correction for the cell's size, mostly for the ions' polarisation beyond it. The motion and its forces are only those within the cell. An atom moves by 1.5 Å or more, even to the nearest copy of the final structure. Any error in HSE06's gap passes into these energies. So this capture's relaxation probably includes a step from one well to another, which one pair of parabolas doesn't describe, and no phonon energy, Huang–Rhys factor, barrier or width is given. This hybrid's light, as it's calculated here, wasn't checked against measurement.", "The study stops at a charge of −3, though the defect may have room for more electrons. So a level may be missing where the Fermi level is high.", "In the study in r²SCAN, the last electron at a charge of −3 is bound hardly more deeply, if at all, than one that traps itself in the perfect crystal, which gains perhaps 0.28 eV with its self-interaction avoided. So it may belong or pass to the host, and that charge may not be stable. HSE06 often makes so wide a gap too narrow, by a few tenths of an eV or, in the widest, by over 2 eV, so levels may lie further from one edge or both than is given, and one just inside the true gap may be missed.", "The search can miss holes that are trapped on separate anions, and the hybrid was given a further start for them only where its notes say so, on one choice of atoms. So a state with several holes may lie lower than any here, by some tenths of an eV or more, which would move or add levels on the valence band's side.", "At a charge of 0 and +1 it has moved so far that it is really an interstitial beside a vacancy."], "on DD-RSH-CAM": ["Our DFT code then relaxed the perfect cell and nine of the defect's structures in DD-RSH-CAM, on the same lattice. The perfect cell's atoms moved by up to 0.01 Å, which gained 0.00 eV, and the defect's structures were given the same moves beforehand. The valence-band top and the gap of 6.87 eV are DD-RSH-CAM's by our DFT code for the crystal's own cell, whose atoms were relaxed likewise, but on a k-mesh and with its symmetry kept. That hardly changed the gap. DD-RSH-CAM's share of exact exchange falls from 100% at short range to 25% at long range, which is the inverse of the crystal's electronic permittivity, and is half way between at 0.3 Å.", "The study in r²SCAN has these doubts. At a charge of +2 the last hole lies on the host, is repelled by the defect, and is bound by less than the valence-band top moves from r²SCAN to HSE06, so that charge isn't counted. At a charge of +1, but for the move of the valence-band top to HSE06's, holes are bound hardly more deeply than in the perfect crystal, if at all, and may lie on the host. So that charge isn't counted. Whether a charge more positive than 0 is stable isn't known, since that turns on an energy that this method can't give. The hybrid started only from what was supplied, and from that study's structures, so a level beside a charge of +1 isn't settled here either.", "A charge of +2 isn't counted, since in r²SCAN the last carrier at +2 lies on the host, and is repelled by the defect.", "At each structure's end our DFT code searched for a lower electronic state, with the net spin free. The atoms were held in that search, so it can miss a state that is lower only once they have moved. For the states that count it found none more than 0.03 eV lower.", "Last, this hybrid relaxed the defect straight from each supplied structure. At −3 that gave the state that counts, whose gain on relaxing is from there.", "With r²SCAN, VASP also relaxed the states that are stable or nearly so in a larger supercell, of 168 atoms whose images lie 13.2 Å apart, and corrected them likewise. That changed their energies by +0.10 eV at +1, +0.05 eV at 0, −0.08 eV at −1, −0.08 eV at −2 and −0.13 eV at −3. One more state was run in that cell, but at a charge of +2, a carrier that was held in the first cell didn't stay localised there by our test, which can be too strict, so its energy is less sure. DD-RSH-CAM wasn't run in that cell, and its energies at those charges are given the same changes. A still larger cell might move a level by up to as much again, either way. Any other charge takes the change of the nearest one that was repeated.", "As the Fermi level rises through the gap, the defect's charge seems to go from +2 to +1, then 0, then −1, then −3. (+2/+1) isn't settled, and came out 0.59 eV above the valence-band top and 6.28 eV below the conduction-band bottom. (+1/0) isn't settled, and came out 1.07 eV above the valence-band top and 5.81 eV below the conduction-band bottom. (0/−1) lies 1.17 eV above the valence-band top and 5.70 eV below the conduction-band bottom. (−1/−3) lies 6.07 eV above the valence-band top and 0.81 eV below the conduction-band bottom. It takes more than one electron at once (negative U), and there the charge −2 lies 0.51 eV higher.", "Counting from the valence-band top, the study from r²SCAN's energies, in HSE06's gap of 5.8 eV, has (+2/+1) at 0.12 eV; (+1/0) at 0.58 eV; (0/−1) at 0.98 eV; (−1/−3) at 5.45 eV. That puts (+2/+1) 5.65 eV, (+1/0) 5.19 eV, (0/−1) 4.79 eV and (−1/−3) 0.31 eV below HSE06's conduction-band bottom. Not all of that study's levels are settled.", "At a charge of −1, it has 4 N at 2.10 Å, where Si had 4 N at 1.73 Å. At a charge of 0, with one unpaired electron and 71% of the atoms' spin on one N, it has 4 N at 2.16 to 2.41 Å, where Si had 4 N at 1.73 Å (of which 1 N is now 3.91 Å away), and lies 2.1 Å off the site. At a charge of +1, with two unpaired electrons and 72% of the atoms' spin on one N, it has 4 N at 2.19 to 2.41 Å, where Si had 4 N at 1.73 Å (of which 1 N is now 4.08 Å away), and lies 2.1 Å off the site. At a charge of −3, it has 5 N at 2.10 to 2.51 Å, where Si had 4 N at 1.73 Å, and lies 0.5 Å off the site, and one Si atom has moved 0.9 Å away from the defect's site. At a charge of +2, with three unpaired electrons and 71% of the atoms' spin on two N, it has 4 N at 2.20 to 2.42 Å, where Si had 4 N at 1.73 Å (of which 1 N is now 4.23 Å away), and lies 2.2 Å off the site.", "The defect's own relaxation in DD-RSH-CAM gained 0.14 eV at +3, 0.27 eV at +2, 0.08 eV at +1, 0.03 eV at 0, 0.01 eV at −1, 0.01 eV at −2 and 0.03 eV at −3.", "At a charge of 0 the defect can capture an electron from the conduction-band bottom, which frees 5.70 eV. The atoms then rearrange, by 19.6 amu^½ Å in mass-weighted distance, and give 2.35 eV to phonons, so the emission peaks at 3.35 eV. Of that relaxation, 0.35 eV is the correction for the cell's size, mostly for the ions' polarisation beyond it. The motion and its forces are only those within the cell. An atom moves by 1.5 Å or more, even to the nearest copy of the final structure. Any error in DD-RSH-CAM's gap passes into these energies. So this capture's relaxation probably includes a step from one well to another, which one pair of parabolas doesn't describe, and no phonon energy, Huang–Rhys factor, barrier or width is given. This hybrid's light, as it's calculated here, wasn't checked against measurement.", "The study stops at a charge of −3, though the defect may have room for more electrons. So a level may be missing where the Fermi level is high.", "In the study in r²SCAN, the last electron at a charge of −3 is bound hardly more deeply, if at all, than one that traps itself in the perfect crystal, which gains perhaps 0.28 eV with its self-interaction avoided. So it may belong or pass to the host, and that charge may not be stable.", "The search can miss holes that are trapped on separate anions, and the hybrid was given a further start for them only where its notes say so, on one choice of atoms. So a state with several holes may lie lower than any here, by some tenths of an eV or more, which would move or add levels on the valence band's side.", "At a charge of 0, +1 and +2 it has moved so far that it is really an interstitial beside a vacancy."]}, "run_times": ["HSE06 single point, with a search for lower states, in our DFT code (84 atoms): 217 s on 8 vCPUs (AMD EPYC).", "HSE06 relaxation, with a search for lower states, in our DFT code, 8 runs (84 atoms): 79 to 1,005 s each on 8 vCPUs (AMD EPYC, Intel Xeon).", "HSE06 band edges of the host in our DFT code (14 atoms): 9 s on 16 vCPUs (AMD EPYC).", "HSE06 relaxation of the host's own cell in our DFT code (14 atoms): 15 s on 8 vCPUs (AMD EPYC).", "HSE06 band edges of the host in our DFT code (14 atoms): 36 s on 8 vCPUs (Intel Xeon).", "HSE06 relaxation, with a search for lower states, in our DFT code (84 atoms): 16 s on one H200.", "DD-RSH-CAM single point, with a search for lower states, in our DFT code (84 atoms): 264 s on 8 vCPUs (AMD EPYC).", "DD-RSH-CAM relaxation, with a search for lower states, in our DFT code, 4 runs (84 atoms): 142 to 506 s each on 8 vCPUs (AMD EPYC).", "DD-RSH-CAM band edges of the host in our DFT code (14 atoms): 12 s on 16 vCPUs (AMD EPYC).", "DD-RSH-CAM relaxation of the host's own cell in our DFT code (14 atoms): 55 s on 8 vCPUs (Intel Xeon).", "DD-RSH-CAM band edges of the host in our DFT code (14 atoms): 49 s on 8 vCPUs (Intel Xeon).", "DD-RSH-CAM relaxation, with a search for lower states, in our DFT code, 5 runs (84 atoms): 29 to 52 s each on one H200.", "DD-RSH-CAM relaxation, with a search for lower states, in our DFT code (84 atoms): 34 s on one H100.", "HSE06 single point, with a search for lower states, in our DFT code (84 atoms): 9 s on one H200.", "DD-RSH-CAM single point, with a search for lower states, in our DFT code (84 atoms): 13 s on one H100.", "HSE06 single point of a reference in our DFT code, 2 runs (2 atoms): 13 to 66 s each on 8 vCPUs (AMD EPYC, Intel Xeon).", "r²SCAN single point, with a search for lower states, in our DFT code, 6 runs (84 atoms): 31 to 123 s each on 8 vCPUs (AMD EPYC, Intel Xeon).", "r²SCAN single point of a reference in our DFT code, 2 runs (2 atoms): 3 to 10 s each on 8 vCPUs (AMD EPYC, Intel Xeon).", "G₀W₀ of the host in our DFT code (14 atoms): 8 s on 16 vCPUs (AMD EPYC).", "G₀W₀ of a doped supercell in our DFT code (84 atoms): 72 s on 16 vCPUs (AMD EPYC)."]}